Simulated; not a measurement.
{"formula": "HfZrAl2", "space_group": "P4/mmm", "property": "electric field gradients and quadrupole couplings", "method": {"name": "r²SCAN", "program": "dft", "known_error": "In our tests on 74 crystals, 83 quadrupole couplings of various elements lay typically 10% from the measured ones, and within 25% four times in five, though small ones can be far off."}, "notes": ["The gradients are for atoms at rest. Vzz is the tensor's principal value of largest size. A coupling is the size of eQVzz/h, for the isotope's tabulated quadrupole moment Q (Stone, IAEA, INDC(NDS)-0833, 2021).", "Spin–orbit coupling is left out, which can move the gradients at and beside Hf. In our tests it moved some heavy elements' by next to nothing, and Bi's in Bi₂Se₃ by over half."], "caution": "Some of these results are doubtful; see the notes after them.", "structure": {"cell": {"a": 4.259, "c": 4.169}, "sites": [["Hf", "1a", 0, 0, 0], ["Zr", "1c", 0.5, 0.5, 0], ["Al", "2e", 0, 0.5, 0.5]], "relaxed_in": "r²SCAN", "starting_structure": "a calculated one from the Alexandria database"}, "values": {"sites": {"Hf": {"Vzz_1e21_V_per_m2": 9.66, "asymmetry": 0.0, "isotope": "177Hf", "quadrupole_coupling_size_MHz": 787, "highest_NQR_line_MHz": 169}, "Zr": {"Vzz_1e21_V_per_m2": 3.47, "asymmetry": 0.0, "isotope": "91Zr", "quadrupole_coupling_size_MHz": 14.8, "highest_NQR_line_MHz": 4.43}, "Al": {"Vzz_1e21_V_per_m2": -2.68, "asymmetry": 0.01, "Vzz_axis": "along c", "isotope": "27Al", "quadrupole_coupling_size_MHz": 9.51, "highest_NQR_line_MHz": 2.85}}}, "ground_state": {"method": "r²SCAN", "program": "dft", "energy_above_hull_meV_per_atom": 82, "magnetic_order": "none"}, "notes_on_the_results": {"notes": ["By Löwdin's projections, Al's p orbital along the axis of Vzz holds 0.91 electrons, and the two across it 0.73 each on average. These counts move charge from anions to cations, so they compare only between sites with like neighbours, and to about 0.03 electron. In our tests an imbalance of under 0.2 electron followed the gradient poorly.", "At Hf and Zr, a coarser mesh of k-points may change the gradient by up to a quarter, or by 0.04 × 10²¹ V/m² where it is small.", "The remaining notes are on the crystal's structure and ground state.", "Another structure of this formula, one from Alexandria in space group Amm2, lies 49 meV per atom below the crystal."]}, "run_times": {"this_property": ["r²SCAN single point with electric field gradients (4 atoms, 12,996 k-points): 11 s on 16 vCPUs (Intel Xeon).", "r²SCAN single point with electric field gradients (4 atoms, 5,096 k-points): 16 s on 4 vCPUs (Intel Xeon).", "r²SCAN single point (4 atoms, 2,662 k-points): 18 s on 4 vCPUs (Intel Xeon).", "Together these used 5.2 vCPU-minutes."]}}